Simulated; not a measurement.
{"formula": "SrCoO3", "space_group": "Pm-3m", "property": "surface energy and work function", "of": {"face": "(2 1 0)", "termination": "half a plane of SrO, with CoO2 at 0.85 Å beneath it as cut"}, "method": {"name": "r²SCAN on a slab", "program": "dft", "known_error": "In our r²SCAN tests on four faces of Fe and Ni, work functions were 0.25 to 1.0 eV too low, and Fe's mean surface energy matched measurement; other magnets' are untested."}, "notes": ["The slab was started in the crystal's magnetic order, and no other was tried at the face.", "The surface stress is rough: in our test on one face of a metal, it went from 0.8 to 1.9 N/m with the mesh and the thickness.", "The moments are sizes, for each element's outermost atoms, however deep those lie. Each is within a sphere whose radius is about 0.4 of its atom's shortest bond, so a change in that bond at the face changes the value by that alone.", "The cut leaves half of one plane on each side, and a face that ends in a whole plane can have very different values.", "The cut breaks 30.9 Sr–O (2.69 Å) and 9.3 Co–O (1.90 Å) bonds per nm², for the two new faces together.", "The slab's atoms weren't shaken in DFT, so any distortion that orders the orbitals at the face may have been missed. In our tests with a U on six faces whose ions have a choice of orbitals, shaking lowered two surface energies, by 12 and 23%.", "The slab is bare and stoichiometric. A learned potential (PET-OMat) chose its cut and starting positions, from which r²SCAN relaxed it, with its middle held. A reconstruction may have been missed, and no other thickness was tried.", "The remaining notes are on the crystal's structure and ground state.", "A real form can lie above another if it is made at high pressure or temperature. DFT can also misrank two forms, as r²SCAN puts rutile above anatase, and hcp Co above bcc.", "Without a U, r²SCAN can turn an insulating oxide or halide with moments into a metal.", "r²SCAN can give a metal moments that are too large, or that the real one lacks, and can choose the wrong order."], "caution": "Some of these results are doubtful; see the notes after them.", "values": {"surface_energy_J_per_m2": 0.98, "work_function_eV": 5.02, "tensile_surface_stress_averaged_over_directions_N_per_m": -0.8, "outer_atoms_move_out_from_slab_middle_A": {"Sr": -0.23, "O": -0.2}, "moment_within_spheres_of_topmost_atoms_μB": {"Co": {"least": 1.94, "greatest": 2.69}}, "their_moment_within_spheres_in_the_crystal_μB": {"Co": 2.28}}, "structure": {"cell": {"a": 3.803}, "sites": [["Sr", "1a", 0, 0, 0], ["Co", "1b", 0.5, 0.5, 0.5], ["O", "3c", 0, 0.5, 0.5]], "relaxed_in": "r²SCAN", "starting_structure": "a measured one from the Crystallography Open Database", "slab": {"atoms": 70, "thickness_A": 11.9, "surface_cell": {"a": 7.61, "b": 8.5, "gamma": 90.0}}}, "ground_state": {"method": "r²SCAN", "program": "dft", "energy_above_hull_meV_per_atom": 95, "magnetic_order": "ferromagnetic"}, "notes_on_the_results": {"notes": ["Relaxing moves O atoms by up to 1.2 Å, so the values are of a face that has rearranged, and may no longer end as it was cut.", "Relaxed in a learned potential, the crystal itself gains a little by distorting, which may have lowered this surface energy by up to 0.08 J/m².", "In r²SCAN+U (U = 2.3 eV on Co) the crystal is a metal. Here it's relaxed and cut without the U, which our slabs keep only for closed shells, or for magnets with a clear gap. The slab's d or f electrons may still have settled in other orbitals than the crystal's, which isn't checked directly.", "Another cut of this face gives 1.03 J/m², as the mean of its two sides.", "The remaining notes are on the crystal's structure and ground state.", "The crystal lies 95 meV per atom above another structure of this formula, one built by analogy with a form of BaSr₃Co₄O₁₂, in space group Pnma.", "The Co ions lie on a symmetry axis and, by a rough count from the net moment, may have their d level partly filled. Uniform strains that split it led to no clearly lower state, but no run started from a Jahn–Teller distortion that alternates from ion to ion. So r²SCAN could have missed a gap that needs such a distortion, or an order of the orbitals or charges."]}, "run_times": {"this_property": ["The learned potential PET-OMat, first guess at the structure, which DFT may not use (5 atoms): 7 s on 4 vCPUs (AMD EPYC).", "The learned potential PET-OMat, screening and relaxations of candidate slabs, 3 runs (at most 96 atoms): from 73 s (1 face) to 4.8 min (7 faces) on 16 vCPUs, summing to 7.5 min.", "r²SCAN relaxation in a fixed cell, 3 runs (spin-polarised, cell with vacuum): from 29 s (15 atoms, 100 k-points, 6 steps) to 8.6 min (70 atoms, 25 k-points, 11 steps) on 16 vCPUs (AMD EPYC), summing to 12 min.", "r²SCAN single point, 4 runs (spin-polarised): from 23 s (15 atoms, 225 k-points, cell with vacuum) to 7.6 min (70 atoms, 56 k-points, cell with vacuum) on 16 vCPUs (AMD EPYC), summing to 13 min.", "r²SCAN single point, 2 runs (5 atoms, spin-polarised): 23 s (4,050 k-points) and 57 s (4,095 k-points) on 4 vCPUs (AMD EPYC).", "Together these used 8.9 vCPU-hours.", "These runs were for 3 cuts of its faces together."]}}